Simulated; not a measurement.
{"formula": "NiV2Se4S2", "space_group": "C2/m", "property": "one free layer's structure and bands, and the energy to peel it off the crystal", "method": {"name": "r²SCAN+rVV10", "program": "dft", "known_error": "In our tests its exfoliation energies lay within the wide scatter of measurements for three crystals and 35% under the one measurement for a fourth, and of gapless layers only graphene has been compared, whose work function it put 0.3 eV too low."}, "notes": ["The layer's values leave out spin–orbit coupling.", "The shortest contact between the crystal's layers is S–S.", "The layer was relaxed with about 14 Å of vacuum between its images, keeping its symmetry, and wasn't tested for distortions or unstable vibrations. Its cell is converged to about 0.3% by its stress, with any steps made between relaxations in fixed cells.", "The space group and the ground state are the bulk crystal's, as are the sizes of the errors in the later notes, though their warnings about the method hold for the layer too."], "caution": "Some of these results are doubtful; see the notes after them.", "structure": {"free_layer": {"layer_group_in_its_standard_setting": "c2/m11", "cell": {"a": 3.17, "b": 9.029, "gamma": 100.11}, "columns": ["element", "x", "y", "height_Å"], "atoms": [["Ni", 0.0, 0.0, 0.0], ["V", 0.355, 0.7099, -0.359], ["V", 0.645, 0.29, 0.359], ["Se", 0.102, 0.2041, -1.416], ["Se", 0.7584, 0.5169, -1.307], ["Se", 0.2416, 0.4831, 1.307], ["Se", 0.898, 0.7959, 1.416], ["S", 0.9207, 0.8414, -1.646], ["S", 0.0793, 0.1586, 1.646]], "relaxed_in": "r²SCAN+rVV10"}, "bulk_crystal": {"cell": {"a": 12.173, "b": 3.167, "c": 9.742, "beta": 116.1}, "sites": [["Ni", "2a", 0, 0, 0], ["V", "4i", 0.3302, 0, 0.7183], ["Se", "4i", -0.0016, 0, 0.2358], ["Se", "4i", 0.3351, 0, 0.4525], ["S", "4i", 0.1978, 0, 0.1218]], "relaxed_in": "r²SCAN+rVV10", "starting_structure": "a calculated one from the Open Quantum Materials Database"}}, "values": {"exfoliation_energy_meV_per_Å2": 25.3, "exfoliation_energy_meV_per_atom": 79, "layer_band_gap_eV": 0.0, "layer_states_at_fermi_level_per_eV_per_atom": 0.26, "layer_band_overlap_eV": 0.56, "layer_work_function_eV": 5.46, "layer_magnetic_order": "none", "layer_thickness_between_outermost_nuclei_Å": 3.29, "layer_strain_when_freed_percent": {"least": -0.5, "greatest": 0.1}, "layer_spacing_in_the_crystal_Å": 5.96, "shortest_contact_between_layers_Å": 3.52}, "ground_state": {"method": "r²SCAN+rVV10", "program": "dft", "energy_above_hull_meV_per_atom": 96, "magnetic_order": "none"}, "notes_on_the_results": {"notes": ["The layer's bands overlap only slightly, and the method makes gaps too narrow, so the real layer may have one."]}, "run_times": {"this_property": ["r²SCAN+rVV10 single point, 12 runs (9 atoms): from 10 s (108 k-points, cell with vacuum) to 79 s (1,188 k-points) on 16 vCPUs (Intel Xeon), summing to 7.9 min.", "r²SCAN+rVV10 relaxation in a fixed cell, 4 runs (9 atoms, 108 k-points, cell with vacuum): from 18 s (4 steps) to 34 s (5 steps) on 16 vCPUs (Intel Xeon), summing to 89 s.", "r²SCAN+rVV10 single point with band energies, 2 runs (9 atoms, 108 k-points, cell with vacuum): 19 s (bands at 31 k-points) and 31 s (bands at 164 k-points) on 16 vCPUs (Intel Xeon).", "Together these used 2.7 vCPU-hours."]}}